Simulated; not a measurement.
{"formula": "SrNiCuSi", "space_group": "P-3m1", "property": "plasma frequency and Fermi velocity", "method": {"name": "r²SCAN", "program": "The DFT code and BoltzTraP2 26.3.1", "known_error": "In our tests on 28 metals, its plasma frequencies missed the measured ones by 13% in the median and were mostly too high, most of all in the magnets Fe and FeSn, at 1.7 and 2.6 times the measured."}, "notes": ["BoltzTraP2 interpolated the bands from 183 irreducible k-points. The sums over the Fermi surface are at 300 K, without spin–orbit coupling. The plasma frequency is Drude's, unscreened. All electrons are taken to have one mean free path λ, which isn't calculated. Correlations that make electrons heavier are left out."], "values": {"plasma_frequency_eV": 4.8, "rms_fermi_velocity_1e5_m_per_s": 6.65, "resistivity_times_mean_free_path_1e-16_ohm_m2": 15.8, "lowest_plasma_frequency_eV": 1.35, "highest_plasma_frequency_eV": 5.81, "resistivity_times_mean_free_path_along_best_axis_1e-16_ohm_m2": 11.1, "resistivity_times_mean_free_path_along_worst_axis_1e-16_ohm_m2": 106}, "structure": {"cell": {"a": 4.062, "c": 10.561}, "sites": [["Sr", "2d", "1/3", "2/3", 0.2439], ["Ni", "2d", "1/3", "2/3", 0.9656], ["Cu", "2d", "1/3", "2/3", 0.5342], ["Si", "1a", 0, 0, 0], ["Si", "1b", 0, 0, 0.5]], "relaxed_in": "r²SCAN", "starting_structure": "a calculated one from the Open Quantum Materials Database"}, "ground_state": {"method": "r²SCAN", "program": "dft", "energy_above_hull_meV_per_atom": 10, "magnetic_order": "none"}, "notes_on_the_results": {"notes": ["The plasma frequency is 5.81 eV in the ab plane and 1.35 along c, with a root mean square of 4.80. On their own k-mesh, these sums have 0.38 states per eV and atom at the Fermi level.", "The resistivity times λ is 11.1 × 10⁻¹⁶ Ω m² in the ab plane and 106 along c, with a harmonic mean of 15.8."]}, "run_times": {"this_property": ["r²SCAN single point with band energies (8 atoms, 400 k-points, bands at 69 k-points): 23 s on 4 vCPUs (Intel Xeon).", "r²SCAN single point with band energies, 2 runs (8 atoms, 400 k-points): 4 s (bands at 183 k-points) and 14 s (bands at 320 k-points) on 16 vCPUs.", "BoltzTraP2, band interpolation and Boltzmann transport, 2 runs (8 atoms): 10 s (6 bands, 69 irreducible k-points) and 10 s (5 bands, 183 irreducible k-points) on 4 vCPUs (Intel Xeon).", "Together these used 7.7 vCPU-minutes."]}}